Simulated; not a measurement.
{"material": "amorphous SiO₂/largely crystalline HfO₂ with an oxide layer of 75% Sr and 25% In", "family": "dipole layers between amorphous silica and largely crystalline hafnia", "design": {"dopant": "Sr", "codopant": "In", "share": 25}, "added_cations_1e14_per_cm2": {"In": 1.81, "Sr": 5.44}, "method": "Learned potentials made this structure. NEP89 quenched the two films, and PET-MAD relaxed them, and then, with every mass set to 25 u, melted the middle of the stack at 5000 K, held it at 3200 K for 4.5 ps, cooled it to 1400 K in 9 ps and then to 100 K, and relaxed it. r²SCAN at 500 eV (PAW, Γ point, dipole correction) then relaxed it for up to 12 steps, towards 0.12 eV/Å. Atoms tagged 0 stayed where the potentials put them, and those tagged 2 moved as one body. The undoped stacks' and crystalline oxides' values were calculated beforehand in the DFT code, with the same PAW files. A threshold shift is the vacuum step of a blank, which is the same stack with a layer of HfO₂, less this stack's.", "check_against_measurements": "This method missed its check: for six elements, differences between mean shifts were 0.32 V off, where 0.25 was allowed and predicting no change gives 0.44. That supports a large change's direction, and not its size. The other quantities are unchecked. No measured shift was compared for In. Measured with Sr alone, in other stacks: the most negative of five caps of unknown dose (Kirsch et al., Applied Physics Letters, 2008), whose shifts were 0.25 to 0.6 V in size (Sivasubramani et al., VLSI Symposium 2007).", "limits": "There is no silicon channel, gate metal or fixed charge, and the layer was put at the interface by hand. The potentials have no explicit long-range electrostatics. PET-MAD's energies favour large dipoles more than r²SCAN's do, so it probably exaggerates differences between layers. The slab's free faces can set its gap. The melt's height is fixed by an assumed volume for each oxide, which the added thickness mostly repeats.", "note": "This is one small glass. Its step scatters from glass to glass by 0.6 to 1.2 V, depending on the layer, so only the mean of many is a prediction. A state's shares are as the DFT code divides it among the atoms, and another division would give other shares.", "zero_of_the_shifts": "The blank only adds HfO₂ to HfO₂, which should shift nothing, yet its vacuum step lies 0.26 ± 0.05 V from that of the stack with no layer, for an unknown cause. So the zero of these shifts is unsure by about that much, and those from the blank were mostly more negative than the measured ones.", "threshold_shift_of_all_cells_V": {"mean": -1.067, "standard_error": 0.08, "cells": 127, "mean_from_the_stack_with_no_layer": -0.805}, "r2SCAN": {"vacuum_step_hafnia_less_silica_eV": -0.816, "slab_gap_eV": 3.045, "highest_filled_state_shares": {"O": 0.95, "Si": 0.01, "Hf": 0.0, "Sr": 0.03, "In": 0.01}, "lowest_empty_state_shares": {"O": 0.56, "Si": 0.03, "Hf": 0.06, "Sr": 0.05, "In": 0.3}, "threshold_shift_V": -0.536, "largest_force_left_eV_per_angstrom": 0.119, "dopants": {"In": {"effective_coordination_number": 4.44, "oxygen_bond_angstrom": 2.095, "share_of_its_oxygens_on_Si": 0.56, "share_of_its_oxygens_on_Hf": 0.33}, "Sr": {"effective_coordination_number": 5.0, "oxygen_bond_angstrom": 2.536, "share_of_its_oxygens_on_Si": 0.7, "share_of_its_oxygens_on_Hf": 0.37}}, "Si_O_Si_bridges": 39, "oxygens_on_one_Si": 18, "O_O_bonds": 0}, "structure_from_the_learned_potentials": {"cell_angstrom": [10.5, 10.5, 29.0], "elements": "O O O O Si O O Si O Si O Si O O O O O Si Si O O Si Si Si O Si O O O Si O O O Si Si O O O Si O Si O O Si O Si O O Si O O O O O Si O O O O O O Si O Si Si O O O Si O O Si O O Hf O O O O O Hf O Hf Hf O O O Hf Hf O Hf Hf O O Hf Hf O O O O O O O O O Hf O O Hf Hf O O O O O O O Hf O O O Hf Hf Hf O Hf Hf O O O Hf O O O Hf O O O Hf O Hf O Hf O O O Sr O O Sr O O Sr Sr O In In O O Sr Sr", "tags": "11101010110011101010101001111111010100000111000000000001100111001111000111221212221211212222211111112212122121221211212111211122221221122111212211111111111111111", "positions_angstrom": [[2.839, 5.519, 11.791], [7.964, 8.34, 9.721], [7.241, 3.194, 20.043], [5.884, 2.443, 5.564], [9.741, 2.616, 10.728], [0.564, 1.267, 5.479], [4.371, 10.188, 12.132], [8.22, 1.629, 8.364], [8.59, 5.881, 9.37], [3.07, 5.935, 10.3], [4.979, 0.571, 7.329], [3.121, 4.092, 7.746], [6.58, 1.289, 12.398], [0.534, 8.894, 10.017], [1.136, 7.793, 12.498], [8.508, 2.124, 5.324], [9.377, 9.095, 11.975], [9.2, 8.319, 5.941], [1.636, 8.231, 9.063], [8.0, 7.351, 5.335], [5.684, 0.627, 10.072], [5.835, 0.018, 8.582], [8.095, 8.328, 11.332], [1.862, 1.843, 8.841], [3.276, 1.653, 5.695], [4.356, 8.025, 9.007], [8.44, 2.141, 9.862], [3.458, 4.743, 9.219], [9.614, 4.267, 11.075], [1.021, 6.278, 16.802], [6.962, 4.509, 11.277], [1.824, 6.684, 9.551], [7.012, 6.582, 7.612], [8.27, 5.307, 10.872], [3.934, 6.487, 6.233], [3.077, 8.971, 9.309], [9.583, 1.3, 7.56], [5.411, 6.386, 5.539], [4.66, 1.943, 6.513], [0.157, 7.94, 5.292], [6.974, 6.236, 6.011], [1.347, 10.341, 12.104], [3.036, 1.76, 9.927], [5.851, 4.708, 16.622], [1.915, 0.639, 7.749], [9.534, 1.0, 5.957], [1.792, 3.168, 7.878], [2.84, 7.321, 5.374], [8.152, 7.243, 8.572], [7.395, 0.229, 8.176], [2.162, 9.77, 5.488], [4.149, 7.168, 7.675], [7.429, 4.682, 5.692], [3.195, 5.057, 6.458], [1.643, 8.293, 5.871], [6.74, 9.11, 11.788], [4.394, 6.977, 10.26], [9.048, 9.944, 5.69], [7.467, 2.858, 7.606], [8.337, 6.737, 11.774], [1.305, 2.173, 13.514], [5.893, 0.06, 11.706], [4.41, 3.12, 7.603], [1.981, 0.748, 6.104], [10.257, 1.719, 13.642], [0.524, 2.138, 9.849], [5.626, 8.931, 8.72], [9.599, 1.916, 12.167], [7.337, 3.072, 5.998], [9.196, 7.953, 7.544], [1.437, 8.235, 7.468], [0.527, 9.044, 11.684], [5.793, 3.526, 17.874], [0.06, 7.825, 19.912], [2.243, 0.46, 23.28], [0.491, 6.859, 23.705], [4.091, 3.401, 20.033], [2.247, 9.707, 21.696], [4.086, 2.73, 12.761], [5.744, 9.714, 21.693], [9.242, 0.461, 23.278], [5.744, 7.187, 21.894], [9.296, 9.476, 19.316], [5.743, 0.464, 23.277], [7.688, 5.747, 19.526], [6.7, 9.018, 14.982], [5.743, 1.937, 21.887], [9.528, 0.896, 16.343], [7.494, 8.301, 22.176], [7.494, 4.418, 23.65], [5.743, 5.713, 23.281], [0.495, 3.046, 22.178], [3.995, 4.418, 23.653], [1.017, 0.76, 16.455], [5.96, 4.786, 19.635], [4.036, 2.118, 18.158], [4.117, 8.667, 20.03], [2.694, 3.554, 17.804], [2.587, 8.825, 17.976], [3.817, 9.14, 15.256], [0.493, 4.416, 23.65], [9.244, 7.182, 21.884], [7.877, 0.417, 19.445], [7.496, 6.861, 23.703], [7.532, 8.476, 20.05], [7.494, 3.051, 22.176], [2.243, 7.179, 21.89], [9.32, 9.627, 17.315], [3.992, 8.299, 22.18], [9.404, 4.478, 15.951], [7.494, 9.669, 23.651], [0.492, 9.666, 23.647], [4.126, 5.992, 19.758], [2.244, 1.93, 21.889], [2.995, 0.981, 19.324], [5.496, 8.895, 17.821], [3.991, 6.859, 23.708], [7.398, 2.032, 18.353], [9.245, 1.932, 21.889], [9.574, 2.784, 14.764], [0.354, 0.093, 19.633], [2.529, 4.668, 19.422], [3.993, 3.05, 22.178], [4.054, 7.419, 18.317], [2.273, 6.234, 17.907], [2.146, 9.865, 19.614], [2.243, 5.71, 23.282], [5.743, 4.465, 21.695], [3.993, 1.61, 23.704], [3.995, 9.668, 23.654], [5.588, 10.042, 16.091], [7.492, 1.611, 23.702], [9.241, 9.71, 21.693], [4.239, 1.254, 16.381], [6.024, 9.765, 19.614], [9.244, 4.459, 21.692], [0.493, 1.608, 23.708], [0.552, 4.564, 19.816], [9.642, 5.944, 19.723], [5.602, 1.054, 18.892], [9.243, 5.712, 23.276], [5.43, 5.983, 17.565], [0.494, 8.296, 22.176], [2.246, 4.458, 21.697], [0.952, 7.66, 15.951], [4.92, 4.343, 15.4], [5.114, 3.094, 10.516], [9.143, 2.596, 17.442], [9.765, 0.332, 14.376], [2.824, 3.06, 15.192], [7.409, 4.635, 16.219], [1.035, 4.963, 15.81], [3.636, 8.111, 13.002], [8.928, 8.245, 14.826], [10.058, 5.953, 17.614], [2.003, 9.536, 16.096], [2.816, 1.281, 12.08], [9.28, 5.774, 14.554], [7.209, 0.905, 16.588], [6.361, 3.247, 13.634], [0.611, 5.498, 12.931]]}, "structure_after_r2SCAN": {"cell_angstrom": [10.5, 10.5, 29.0], "elements": "O O O O Si O O Si O Si O Si O O O O O Si Si O O Si Si Si O Si O O O Si O O O Si Si O O O Si O Si O O Si O Si O O Si O O O O O Si O O O O O O Si O Si Si O O O Si O O Si O O Hf O O O O O Hf O Hf Hf O O O Hf Hf O Hf Hf O O Hf Hf O O O O O O O O O Hf O O Hf Hf O O O O O O O Hf O O O Hf Hf Hf O Hf Hf O O O Hf O O O Hf O O O Hf O Hf O Hf O O O Sr O O Sr O O Sr Sr O In In O O Sr Sr", "tags": "11101010110011101010101001111111010100000111000000000001100111001111000111221212221211212222211111112212122121221211212111211122221221122111212211111111111111111", "positions_angstrom": [[3.086, 5.518, 11.762], [7.973, 8.318, 9.728], [7.837, 3.085, 19.606], [5.884, 2.443, 5.564], [9.776, 2.632, 10.671], [0.564, 1.267, 5.479], [4.306, 9.979, 11.997], [8.22, 1.629, 8.364], [8.625, 5.865, 9.32], [3.171, 5.957, 10.259], [4.979, 0.571, 7.329], [3.121, 4.092, 7.746], [6.667, 0.783, 12.671], [0.496, 8.87, 9.946], [1.235, 7.921, 12.42], [8.508, 2.124, 5.324], [9.357, 9.034, 11.935], [9.2, 8.319, 5.941], [1.647, 8.228, 9.056], [8.0, 7.351, 5.335], [5.74, 0.575, 10.118], [5.835, 0.018, 8.582], [8.07, 8.234, 11.346], [1.862, 1.843, 8.841], [3.276, 1.653, 5.695], [4.371, 8.058, 8.974], [8.45, 2.153, 9.85], [3.493, 4.754, 9.193], [9.723, 4.277, 10.972], [1.619, 6.162, 16.367], [7.091, 4.386, 11.208], [1.878, 6.69, 9.59], [7.012, 6.582, 7.612], [8.35, 5.267, 10.818], [3.934, 6.487, 6.233], [3.085, 8.981, 9.292], [9.583, 1.3, 7.56], [5.411, 6.386, 5.539], [4.66, 1.943, 6.513], [0.157, 7.94, 5.292], [6.974, 6.236, 6.011], [1.151, 10.543, 11.855], [3.107, 1.77, 9.826], [6.363, 4.584, 16.198], [1.915, 0.639, 7.749], [9.534, 1.0, 5.957], [1.792, 3.168, 7.878], [2.84, 7.321, 5.374], [8.152, 7.243, 8.572], [7.395, 0.229, 8.176], [2.162, 9.77, 5.488], [4.149, 7.168, 7.675], [7.429, 4.682, 5.692], [3.195, 5.057, 6.458], [1.643, 8.293, 5.871], [6.596, 8.832, 11.715], [4.474, 7.001, 10.208], [9.048, 9.944, 5.69], [7.467, 2.858, 7.606], [8.354, 6.654, 11.742], [1.577, 2.284, 13.059], [5.865, -0.154, 11.711], [4.41, 3.12, 7.603], [1.981, 0.748, 6.104], [10.619, 1.626, 13.336], [0.549, 2.128, 9.817], [5.647, 8.934, 8.665], [9.589, 1.963, 12.114], [7.337, 3.072, 5.998], [9.196, 7.953, 7.544], [1.437, 8.235, 7.468], [0.508, 9.098, 11.603], [6.322, 3.425, 17.464], [0.718, 7.755, 19.496], [2.866, 0.315, 22.819], [1.114, 6.713, 23.243], [4.693, 3.272, 19.582], [2.87, 9.561, 21.234], [4.387, 2.535, 12.499], [6.367, 9.569, 21.231], [9.865, 0.316, 22.817], [6.367, 7.042, 21.432], [9.917, 9.389, 18.912], [6.366, 0.318, 22.815], [8.308, 5.616, 19.062], [7.304, 8.799, 14.612], [6.366, 1.792, 21.425], [10.157, 0.842, 16.04], [8.118, 8.155, 21.715], [8.117, 4.273, 23.188], [6.366, 5.568, 22.82], [1.118, 2.901, 21.717], [4.618, 4.272, 23.191], [1.676, 0.701, 15.974], [6.555, 4.684, 19.198], [4.623, 1.991, 17.693], [4.739, 8.531, 19.57], [3.248, 3.407, 17.373], [3.159, 8.689, 17.547], [4.443, 8.942, 14.953], [1.117, 4.271, 23.188], [9.867, 7.037, 21.422], [8.479, 0.304, 18.998], [8.12, 6.715, 23.242], [8.16, 8.349, 19.596], [8.117, 2.905, 21.714], [2.867, 7.034, 21.429], [9.985, 9.505, 16.915], [4.615, 8.153, 21.719], [9.915, 4.367, 15.699], [8.117, 9.523, 23.19], [1.115, 9.521, 23.185], [4.742, 5.875, 19.282], [2.867, 1.784, 21.427], [3.6, 0.82, 18.842], [6.118, 8.795, 17.371], [4.614, 6.714, 23.247], [7.962, 1.933, 17.942], [9.868, 1.787, 21.427], [10.1, 2.652, 14.586], [0.966, 0.03, 19.18], [3.145, 4.548, 18.965], [4.616, 2.904, 21.716], [4.668, 7.324, 17.843], [2.896, 6.099, 17.43], [2.73, 9.732, 19.175], [2.866, 5.564, 22.82], [6.366, 4.32, 21.233], [4.616, 1.464, 23.243], [4.618, 9.522, 23.192], [6.229, 9.93, 15.617], [8.116, 1.466, 23.24], [9.864, 9.565, 21.232], [4.854, 1.168, 15.909], [6.637, 9.641, 19.152], [9.868, 4.314, 21.231], [1.116, 1.462, 23.246], [1.174, 4.524, 19.369], [10.244, 5.863, 19.327], [6.192, 0.93, 18.45], [9.866, 5.567, 22.814], [6.055, 5.906, 17.096], [1.118, 8.15, 21.714], [2.869, 4.313, 21.236], [1.6, 7.528, 15.491], [5.368, 4.25, 15.018], [5.175, 3.148, 10.375], [9.756, 2.52, 17.177], [10.23, 0.236, 14.103], [3.249, 2.961, 14.793], [7.899, 4.35, 15.776], [1.566, 4.851, 15.378], [4.058, 7.759, 12.873], [9.559, 8.168, 14.617], [10.663, 5.899, 17.214], [2.608, 9.436, 15.695], [2.963, 1.153, 11.873], [9.706, 5.698, 14.356], [7.87, 0.799, 16.175], [6.794, 2.954, 13.446], [0.864, 5.468, 12.728]]}, "run_times": ["melt and quench of 2 cells with the learned potential PET-MAD, 64 runs (161 atoms): 3,834 to 8,552 s each on 4 vCPUs (AMD EPYC).", "r²SCAN relaxation, 128 runs (161 atoms): 103 to 1,333 s each on 16 vCPUs (AMD EPYC, Intel Xeon).", "HSE06 single point, 4 runs (161 atoms): 414 to 574 s each on 16 vCPUs (AMD EPYC)."]}